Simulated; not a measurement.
{"material": "amorphous Al₆₀Si₄₀ oxynitride with 10% N", "family": "silicate glasses and oxynitrides", "design": {"base": "Si", "second": "Al", "second_percent": 60, "third": null, "third_percent": 0, "fourth": null, "fourth_percent": 0, "nitrogen": 10}, "nominal_atomic_percent": {"Al": 22.91, "N": 6.18, "O": 55.64, "Si": 15.27}, "method": "One cell of this glass, which learned potentials quenched from the melt and DFT then relaxed. One cell's values scatter about the glass's. Springs kept the hot anions from pairing. So fast a quench leaves more disorder than a real glass has, and the composition may really crystallise or unmix. VASP then calculated the cells in r²SCAN+rVV10 at one k-point, without spin. A cell counts as relaxed if no force is over 0.15 eV/Å. A learned potential proposes how the ions follow a strain or a field, and directions in which it slides are pinned. That can leave one cell's modulus a fifth too high. The moduli are Voigt's averages, an upper bound. Neighbours are counted within 1.32 times the cation's usual distance to its three nearest anions, and their means are over the cations. The mean bond length averages each kind of bond's median. The formation energy is from the elements' crystals and molecules, whose runs had their own cutoff and k-meshes, with no correction. The electrons' responses are plain r²SCAN's. The spectrum is of independent electrons on a finer mesh, with the empty bands raised by HSE06's shift. Tauc's line is fitted where α is 30,000 to 200,000 per cm, and no gap is given where it ends well below the cells' lowest transitions. The index is at 633 nm, from ε∞ in a finite field, with that spectrum's dispersion.", "check_against_measurements": {"summary": "Against measurements on dense films and bulk glasses of oxides and oxynitrides, this method's mean error, and its root-mean-square error in a change, were: density 1% low and 5% (45 cases); Young's modulus 18% low and 21% (29 cases); index 1% high and 3% (34 cases); dielectric constant κ 3% low and 37% (76 cases); Tauc gap 13% low and 23% (31 cases, and 1 with no value). Over amorphous materials of all sorts, they were 1% high and 2% for 50 bond lengths, and 1% high and 13% for 53 coordination numbers. No formation energy or thermal conductivity was compared.", "properties": {"density": {"bar": "met", "least_change_taken_as_resolved": "12%"}, "Young's modulus": {"bar": "missed, with an error in a change of 21% (23% among films), against a bar of 11% and 64% for predicting no change", "least_change_taken_as_resolved": "26%"}, "refractive index": {"bar": "missed, with an error in a change of 4.1% among films, against a bar of 3.5% and 19% for predicting no change", "least_change_taken_as_resolved": "7%"}, "dielectric constant κ": {"bar": "missed, with an error in a change of 37% (45% among films), against a bar of 15% and 90% for predicting no change", "least_change_taken_as_resolved": "45%"}, "Tauc gap": {"bar": "missed, with an error in a change of 23%, against a bar of 9% and 39% for predicting no change", "least_change_taken_as_resolved": "26%"}, "mean bond length": {"bar": "missed, with an error in a change of 2.7% among films, against a bar of 2% and 22% for predicting no change", "least_change_taken_as_resolved": "4%"}, "mean coordination number": {"bar": "missed, with an error in a change of 13% (15% among films), against a bar of 10% and 69% for predicting no change", "least_change_taken_as_resolved": "17%"}}}, "atoms_in_the_cell": {"Al": 22, "N": 6, "O": 54, "Si": 15}, "density_g_per_cm3": 2.873, "youngs_modulus_gpa": 118.504, "mean_coordination": 4.297, "mean_bond_length_angstrom": 1.762, "formation_energy_ev_per_atom": -2.88, "static_dielectric_constant": 6.887, "refractive_index": 1.649, "tauc_gap_ev": 5.674, "bulk_modulus_gpa": 103.502, "shear_modulus_gpa": 45.259, "electronic_dielectric_constant": 2.679, "hse06_gap_between_levels_at_gamma_ev": 4.904, "failures": [], "structure_from_the_learned_potential": {"cubic_cell_side_angstrom": 10.442, "positions_angstrom": {"Al": [[5.517, 8.249, 7.762], [10.09, 5.58, 10.032], [3.164, 6.693, 0.762], [10.107, 4.612, 4.145], [6.138, 8.642, 0.607], [9.178, 4.922, 7.398], [8.436, 2.529, 4.604], [2.147, 3.587, 0.771], [2.37, 9.429, 3.379], [3.156, 4.757, 3.051], [7.472, 9.352, 6.127], [1.938, 0.4, 0.534], [10.032, 10.211, 8.15], [10.299, 2.722, 9.801], [7.879, 4.014, 10.39], [8.396, 7.717, 8.836], [8.614, 7.054, 1.264], [3.162, 6.567, 8.473], [7.825, 8.055, 3.814], [0.714, 8.475, 10.076], [2.085, 10.155, 7.625], [6.413, 0.558, 2.95]], "N": [[0.596, 9.735, 3.855], [4.677, 2.197, 6.332], [0.599, 9.642, 6.755], [5.011, 1.752, 3.52], [2.009, 5.297, 4.411], [6.719, 9.562, 4.175]], "O": [[4.933, 7.548, 4.053], [2.274, 7.493, 9.845], [9.667, 1.507, 8.591], [8.93, 8.685, 5.22], [6.206, 4.178, 0.122], [2.322, 1.395, 7.413], [4.72, 7.565, 1.326], [8.345, 4.318, 4.376], [9.58, 8.926, 9.216], [6.33, 10.099, 1.477], [10.44, 4.875, 6.017], [7.324, 8.131, 7.544], [2.768, 3.097, 2.536], [3.543, 10.372, 0.115], [6.983, 7.131, 2.364], [9.27, 2.477, 6.186], [10.288, 7.117, 0.436], [9.652, 0.559, 1.838], [9.063, 3.94, 8.965], [1.247, 10.12, 9.27], [3.676, 3.221, 0.067], [8.682, 5.34, 0.732], [5.084, 1.186, 8.834], [7.296, 6.652, 4.798], [8.941, 2.716, 0.685], [9.049, 8.452, 2.43], [5.87, 4.177, 4.895], [2.647, 0.506, 2.399], [2.23, 7.665, 2.81], [3.985, 5.693, 9.886], [0.821, 4.266, 10.104], [0.93, 9.406, 1.195], [3.695, 9.676, 4.483], [7.534, 7.696, 10.399], [8.349, 0.111, 7.138], [1.182, 2.002, 0.399], [1.918, 6.086, 7.369], [4.992, 3.824, 8.338], [9.994, 2.897, 3.319], [2.361, 5.314, 1.547], [4.576, 6.885, 7.604], [9.453, 6.317, 8.479], [5.596, 9.222, 6.289], [7.011, 1.822, 5.303], [2.561, 1.839, 4.734], [4.758, 5.354, 2.714], [10.292, 6.076, 3.184], [0.89, 7.521, 5.131], [3.643, 9.5, 7.999], [7.796, 1.826, 2.972], [2.409, 3.743, 6.534], [7.117, 2.357, 7.934], [7.592, 4.978, 6.781], [5.55, 9.075, 9.413]], "Si": [[7.164, 5.132, 5.249], [3.321, 1.726, 3.287], [4.39, 10.251, 9.243], [5.384, 6.814, 2.691], [4.742, 4.213, 9.886], [8.485, 1.728, 7.371], [1.26, 6.725, 3.762], [5.149, 9.034, 4.712], [0.134, 8.973, 5.319], [2.966, 2.258, 6.257], [5.599, 2.527, 4.947], [10.236, 9.609, 2.401], [9.18, 2.04, 2.148], [1.686, 5.106, 6.129], [5.474, 2.377, 7.827]]}}, "structure_relaxed_by_dft": {"cubic_cell_side_angstrom": 10.43, "positions_angstrom": {"Al": [[5.505, 8.227, 7.749], [10.088, 5.577, 10.024], [3.156, 6.694, 0.776], [10.09, 4.61, 4.143], [6.134, 8.631, 0.596], [9.172, 4.919, 7.391], [8.43, 2.537, 4.599], [2.139, 3.585, 0.773], [2.369, 9.419, 3.36], [3.152, 4.75, 3.046], [7.46, 9.332, 6.123], [1.935, 0.399, 0.532], [10.015, 10.202, 8.145], [10.292, 2.718, 9.786], [7.874, 4.004, 10.372], [8.384, 7.707, 8.833], [8.611, 7.035, 1.277], [3.156, 6.556, 8.471], [7.821, 8.052, 3.81], [0.714, 8.465, 10.066], [2.078, 10.145, 7.623], [6.402, 0.559, 2.941]], "N": [[0.602, 9.725, 3.85], [4.668, 2.181, 6.318], [0.597, 9.633, 6.752], [5.006, 1.757, 3.505], [2.022, 5.306, 4.409], [6.712, 9.557, 4.173]], "O": [[4.93, 7.534, 4.041], [2.271, 7.486, 9.838], [9.655, 1.503, 8.583], [8.923, 8.683, 5.209], [6.201, 4.163, 0.118], [2.317, 1.397, 7.421], [4.731, 7.557, 1.318], [8.327, 4.327, 4.372], [9.567, 8.916, 9.208], [6.324, 10.082, 1.475], [10.426, 4.877, 6.006], [7.314, 8.119, 7.54], [2.753, 3.094, 2.534], [3.541, 10.36, 0.116], [6.994, 7.103, 2.373], [9.269, 2.472, 6.175], [10.278, 7.113, 0.442], [9.631, 0.555, 1.842], [9.062, 3.933, 8.947], [1.246, 10.11, 9.263], [3.667, 3.206, 0.072], [8.677, 5.329, 0.727], [5.091, 1.173, 8.817], [7.283, 6.664, 4.81], [8.933, 2.71, 0.679], [9.037, 8.445, 2.427], [5.848, 4.184, 4.899], [2.643, 0.506, 2.388], [2.233, 7.661, 2.789], [3.975, 5.687, 9.886], [0.829, 4.263, 10.088], [0.931, 9.398, 1.194], [3.69, 9.66, 4.467], [7.528, 7.682, 10.396], [8.336, 0.108, 7.128], [1.177, 1.999, 0.408], [1.906, 6.079, 7.373], [4.968, 3.818, 8.325], [9.978, 2.905, 3.317], [2.351, 5.308, 1.546], [4.57, 6.856, 7.59], [9.446, 6.314, 8.474], [5.585, 9.202, 6.281], [7.006, 1.836, 5.299], [2.557, 1.829, 4.729], [4.756, 5.34, 2.695], [10.276, 6.074, 3.182], [0.899, 7.518, 5.122], [3.637, 9.481, 7.983], [7.786, 1.821, 2.972], [2.404, 3.742, 6.52], [7.107, 2.363, 7.925], [7.583, 4.972, 6.781], [5.541, 9.053, 9.396]], "Si": [[7.145, 5.139, 5.251], [3.314, 1.724, 3.28], [4.386, 10.233, 9.228], [5.391, 6.797, 2.681], [4.731, 4.204, 9.877], [8.472, 1.727, 7.359], [1.263, 6.721, 3.751], [5.147, 9.021, 4.701], [0.139, 8.966, 5.314], [2.956, 2.254, 6.254], [5.588, 2.528, 4.935], [10.228, 9.599, 2.401], [9.168, 2.04, 2.144], [1.688, 5.109, 6.117], [5.465, 2.374, 7.811]]}}, "run_times": ["melt and quench on the learned potential PET-MAD-S 1.6 (with VASP's single points, to correct its pressure), 6 runs (97 to 102 atoms): 3,773 to 4,418 s each on 4 vCPUs (AMD EPYC, Intel Xeon).", "r²SCAN+rVV10 relaxation in VASP, 6 runs (97 to 102 atoms): 157 to 330 s each on 16 vCPUs (AMD EPYC, Intel Xeon).", "r²SCAN response to a field in VASP, 4 runs (97 to 102 atoms): 353 to 695 s each on 16 vCPUs (AMD EPYC, Intel Xeon).", "r²SCAN+rVV10 force constants in VASP, 4 runs (97 to 102 atoms): 427 to 609 s each on 16 vCPUs (AMD EPYC, Intel Xeon).", "r²SCAN+rVV10 elastic constants in VASP, 6 runs (97 to 102 atoms): 494 to 707 s each on 16 vCPUs (AMD EPYC, Intel Xeon).", "HSE06 levels in VASP, 4 runs (97 to 102 atoms): 66 to 121 s each on 16 vCPUs (AMD EPYC, Intel Xeon).", "r²SCAN optical spectrum in VASP, 4 runs (97 to 102 atoms): 246 to 450 s each on 16 vCPUs (AMD EPYC, Intel Xeon)."]}